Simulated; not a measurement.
{"material": "amorphous SiO₂/largely crystalline HfO₂ with an oxide layer of 75% Ta and 25% Zr", "family": "dipole layers between amorphous silica and largely crystalline hafnia", "design": {"dopant": "Zr", "codopant": "Ta", "share": 75}, "added_cations_1e14_per_cm2": {"Ta": 5.44, "Zr": 1.81}, "method": "Learned potentials made this structure. NEP89 quenched the two films, and PET-MAD relaxed them, and then, with every mass set to 25 u, melted the middle of the stack at 5000 K, held it at 3200 K for 4.5 ps, cooled it to 1400 K in 9 ps and then to 100 K, and relaxed it. r²SCAN at 500 eV (PAW, Γ point, dipole correction) then relaxed it for up to 12 steps, towards 0.12 eV/Å. Atoms tagged 0 stayed where the potentials put them, and those tagged 2 moved as one body. The undoped stacks' and crystalline oxides' values were calculated beforehand in the DFT code, with the same PAW files. A threshold shift is the vacuum step of a blank, which is the same stack with a layer of HfO₂, less this stack's.", "check_against_measurements": "This method missed its check: for six elements, differences between mean shifts were 0.32 V off, where 0.25 was allowed and predicting no change gives 0.44. That supports a large change's direction, and not its size. The other quantities are unchecked. No measured shift was compared for Zr.", "limits": "There is no silicon channel, gate metal or fixed charge, and the layer was put at the interface by hand. The potentials have no explicit long-range electrostatics. PET-MAD's energies favour large dipoles more than r²SCAN's do, so it probably exaggerates differences between layers. The slab's free faces can set its gap. The melt's height is fixed by an assumed volume for each oxide, which the added thickness mostly repeats.", "note": "This is one small glass. Its step scatters from glass to glass by 0.6 to 1.2 V, depending on the layer, so only the mean of many is a prediction. A state's shares are as the DFT code divides it among the atoms, and another division would give other shares.", "zero_of_the_shifts": "The blank only adds HfO₂ to HfO₂, which should shift nothing, yet its vacuum step lies 0.26 ± 0.05 V from that of the stack with no layer, for an unknown cause. So the zero of these shifts is unsure by about that much, and those from the blank were mostly more negative than the measured ones. This layer's mean shift is negative from the blank and positive from the stack with no layer, so the calculation doesn't show which way it moves a threshold.", "threshold_shift_of_all_cells_V": {"mean": -0.092, "standard_error": 0.071, "cells": 126, "mean_from_the_stack_with_no_layer": 0.18}, "r2SCAN": {"vacuum_step_hafnia_less_silica_eV": -1.095, "slab_gap_eV": 3.819, "highest_filled_state_shares": {"O": 0.93, "Si": 0.0, "Hf": 0.03, "Ta": 0.01, "Zr": 0.03}, "lowest_empty_state_shares": {"O": 0.35, "Si": 0.01, "Hf": 0.03, "Ta": 0.6, "Zr": 0.01}, "threshold_shift_V": -0.8, "largest_force_left_eV_per_angstrom": 0.076, "dopants": {"Ta": {"effective_coordination_number": 4.91, "oxygen_bond_angstrom": 1.94, "share_of_its_oxygens_on_Si": 0.23, "share_of_its_oxygens_on_Hf": 0.42}, "Zr": {"effective_coordination_number": 5.28, "oxygen_bond_angstrom": 2.089, "share_of_its_oxygens_on_Si": 0.25, "share_of_its_oxygens_on_Hf": 0.42}}, "Si_O_Si_bridges": 44, "oxygens_on_one_Si": 8, "O_O_bonds": 0}, "structure_from_the_learned_potentials": {"cell_angstrom": [10.5, 10.5, 30.0], "elements": "O O O O Si Si O Si Si Si Si O O Si O O O O Si O O O Si O O O Si Si O Si Si Si Si O O O O Si O O O Si O Si O O O O Si O O O O O O Si Si O Si O O O O O Si O O O O Si O O Hf O O O O O O O O O O O O O O Hf O Hf O Hf O O Hf O O O O O Hf Hf O Hf O O O O O Hf O Hf Hf Hf O Hf O Hf O Hf O O O O O O Hf Hf Hf O Hf O O O Hf Hf Hf O O O O Hf Hf O O O O O Ta O O O Zr O Ta Ta Ta O O Ta O Ta Zr O O O O O O O O", "tags": "111001101011111101001001001001000101011101111011100000110100111010100101112111121122211222112212121121212222222112221212121211122212112121121112111111111111111111111111111", "positions_angstrom": [[1.717, 3.51, 11.01], [10.028, 7.105, 12.484], [0.933, 4.772, 13.069], [1.158, 9.436, 7.421], [10.282, 9.322, 8.227], [9.09, 7.647, 13.694], [8.774, 9.209, 13.627], [3.871, 9.848, 6.735], [1.691, 3.365, 12.635], [7.702, 5.45, 6.687], [3.626, 0.305, 9.585], [3.076, 2.959, 13.304], [1.368, 6.145, 10.952], [4.95, 9.693, 14.522], [7.62, 7.0, 13.464], [9.277, 2.373, 11.552], [6.388, 6.367, 6.487], [6.312, 2.609, 17.34], [8.786, 3.986, 9.08], [4.925, 8.612, 6.565], [10.223, 4.489, 9.594], [4.45, 1.598, 9.057], [5.206, 7.167, 7.248], [0.157, 0.108, 11.985], [5.641, 7.363, 8.813], [8.546, 9.056, 5.647], [7.01, 5.872, 12.526], [4.771, 2.083, 7.543], [7.656, 3.997, 5.952], [1.257, 4.768, 10.076], [1.164, 9.407, 5.809], [3.706, 4.853, 8.143], [9.131, 0.048, 6.05], [4.698, 5.075, 9.461], [3.899, 6.18, 7.208], [7.648, 3.551, 10.159], [9.299, 10.493, 7.68], [7.909, 3.217, 11.698], [1.129, 1.158, 15.931], [0.855, 0.979, 18.714], [9.624, 7.906, 7.767], [1.157, 9.987, 10.885], [5.728, 5.24, 13.354], [9.98, 1.408, 12.642], [4.513, 8.999, 13.099], [0.422, 7.996, 5.401], [2.19, 8.935, 11.602], [7.813, 8.875, 17.316], [5.242, 6.487, 10.105], [3.931, 3.467, 7.312], [6.352, 2.299, 7.411], [4.395, 0.877, 6.5], [0.125, 0.099, 5.344], [2.744, 9.601, 5.55], [8.828, 0.156, 15.868], [3.839, 8.795, 11.657], [9.46, 7.758, 6.131], [4.432, 10.004, 10.731], [7.792, 2.586, 6.758], [8.871, 6.288, 5.911], [6.543, 6.27, 11.049], [8.733, 1.186, 13.63], [9.791, 7.348, 15.117], [8.246, 1.367, 5.768], [8.11, 10.425, 14.441], [8.867, 2.793, 7.969], [4.192, 7.335, 11.023], [2.251, 5.004, 8.842], [7.91, 5.144, 8.292], [0.964, 6.346, 12.504], [3.472, 9.816, 8.323], [0.144, 9.339, 9.794], [2.218, 2.489, 19.297], [2.021, 4.114, 15.487], [1.583, 9.403, 24.654], [6.076, 4.35, 18.942], [6.283, 7.638, 19.056], [8.098, 4.652, 12.466], [7.489, 3.932, 15.326], [6.826, 5.905, 24.656], [8.946, 7.501, 19.152], [0.708, 2.228, 13.288], [1.898, 7.653, 22.837], [9.641, 9.408, 24.604], [9.637, 5.912, 24.611], [2.293, 6.739, 16.372], [0.636, 2.398, 20.774], [5.678, 0.655, 24.225], [4.428, 4.162, 22.644], [8.27, 5.908, 23.134], [5.889, 5.914, 20.886], [4.774, 7.63, 20.521], [4.428, 0.655, 22.639], [7.154, 4.157, 22.841], [7.39, 5.936, 19.336], [7.153, 0.656, 22.84], [3.287, 5.858, 21.017], [4.384, 5.915, 24.602], [8.549, 5.773, 21.005], [1.017, 4.15, 19.038], [5.682, 4.157, 24.228], [4.777, 0.552, 20.526], [7.152, 7.657, 22.843], [4.806, 4.206, 20.631], [1.901, 0.655, 22.836], [9.68, 0.657, 22.65], [9.64, 2.406, 24.605], [6.827, 9.407, 24.656], [1.898, 4.159, 22.831], [3.016, 9.404, 23.12], [4.385, 9.408, 24.594], [9.943, 0.769, 20.528], [1.981, 9.623, 18.992], [0.435, 0.655, 24.231], [9.679, 4.159, 22.651], [5.678, 7.656, 24.229], [3.304, 9.228, 20.77], [0.436, 4.156, 24.232], [3.816, 6.936, 18.796], [0.433, 7.654, 24.235], [0.592, 5.884, 20.831], [1.582, 5.902, 24.655], [1.246, 7.654, 19.18], [1.583, 2.409, 24.648], [3.318, 2.554, 21.002], [8.599, 9.454, 20.929], [7.267, 2.336, 19.12], [3.018, 5.906, 23.123], [8.268, 9.407, 23.133], [4.385, 2.407, 24.593], [9.981, 4.138, 20.523], [6.827, 2.406, 24.652], [0.618, 9.612, 20.626], [4.806, 5.557, 16.714], [8.27, 2.406, 23.131], [10.22, 7.755, 20.64], [3.017, 2.408, 23.118], [8.546, 2.412, 20.932], [0.021, 5.727, 17.076], [9.68, 7.654, 22.65], [8.758, 0.75, 18.828], [2.08, 5.85, 19.389], [7.368, 9.375, 19.236], [4.427, 7.655, 22.641], [7.932, 5.961, 17.23], [3.286, 2.554, 17.22], [3.199, 9.037, 17.529], [3.588, 4.189, 18.966], [10.178, 0.812, 17.022], [2.125, 0.602, 10.169], [8.67, 4.134, 18.902], [5.837, 2.41, 20.602], [9.379, 7.811, 17.116], [9.856, 4.663, 15.006], [1.048, 5.607, 15.265], [3.916, 7.423, 16.878], [6.174, 3.607, 14.15], [6.495, 10.315, 14.457], [0.158, 9.409, 17.512], [9.019, 4.474, 16.672], [4.791, 3.167, 15.3], [4.83, 3.775, 17.34], [2.838, 2.083, 15.216], [4.904, 8.429, 15.567], [9.506, 2.633, 17.006], [5.861, 9.346, 20.813], [6.228, 0.525, 19.027], [6.678, 2.58, 12.587], [3.944, 0.42, 14.852], [1.762, 6.856, 13.813], [3.318, 0.721, 19.192]]}, "structure_after_r2SCAN": {"cell_angstrom": [10.5, 10.5, 30.0], "elements": "O O O O Si Si O Si Si Si Si O O Si O O O O Si O O O Si O O O Si Si O Si Si Si Si O O O O Si O O O Si O Si O O O O Si O O O O O O Si Si O Si O O O O O Si O O O O Si O O Hf O O O O O O O O O O O O O O Hf O Hf O Hf O O Hf O O O O O Hf Hf O Hf O O O O O Hf O Hf Hf Hf O Hf O Hf O Hf O O O O O O Hf Hf Hf O Hf O O O Hf Hf Hf O O O O Hf Hf O O O O O Ta O O O Zr O Ta Ta Ta O O Ta O Ta Zr O O O O O O O O", "tags": "111001101011111101001001001001000101011101111011100000110100111010100101112111121122211222112212121121212222222112221212121211122212112121121112111111111111111111111111111", "positions_angstrom": [[1.753, 3.424, 11.002], [9.99, 6.877, 12.524], [0.99, 4.602, 13.103], [1.158, 9.436, 7.421], [10.282, 9.322, 8.227], [9.071, 7.467, 13.724], [8.882, 9.05, 13.628], [3.871, 9.848, 6.735], [1.759, 3.21, 12.628], [7.702, 5.45, 6.687], [3.632, 0.297, 9.592], [3.146, 2.786, 13.287], [1.39, 6.041, 11.015], [4.995, 9.478, 14.536], [7.554, 6.935, 13.493], [9.303, 2.366, 11.663], [6.388, 6.367, 6.487], [6.363, 2.303, 17.37], [8.786, 3.986, 9.08], [4.925, 8.612, 6.565], [10.238, 4.45, 9.601], [4.45, 1.598, 9.057], [5.206, 7.167, 7.248], [0.124, 0.053, 11.956], [5.641, 7.363, 8.813], [8.546, 9.056, 5.647], [6.927, 5.804, 12.572], [4.771, 2.083, 7.543], [7.656, 3.997, 5.952], [1.279, 4.701, 10.09], [1.164, 9.407, 5.809], [3.706, 4.853, 8.143], [9.131, 0.048, 6.05], [4.709, 5.059, 9.446], [3.899, 6.18, 7.208], [7.691, 3.523, 10.184], [9.299, 10.493, 7.68], [7.914, 3.171, 11.729], [1.16, 0.924, 15.948], [0.918, 0.697, 18.731], [9.624, 7.906, 7.767], [1.162, 9.957, 10.884], [5.674, 5.133, 13.405], [9.987, 1.326, 12.694], [4.545, 8.877, 13.076], [0.422, 7.996, 5.401], [2.193, 8.92, 11.619], [7.852, 8.597, 17.365], [5.23, 6.472, 10.096], [3.931, 3.467, 7.312], [6.352, 2.299, 7.411], [4.395, 0.877, 6.5], [0.125, 0.099, 5.344], [2.744, 9.601, 5.55], [8.876, -0.121, 15.896], [3.837, 8.76, 11.643], [9.46, 7.758, 6.131], [4.434, 9.983, 10.736], [7.792, 2.586, 6.758], [8.871, 6.288, 5.911], [6.485, 6.221, 11.09], [8.76, 1.032, 13.691], [9.725, 7.084, 15.146], [8.246, 1.367, 5.768], [8.164, 10.225, 14.46], [8.867, 2.793, 7.969], [4.148, 7.309, 10.972], [2.251, 5.004, 8.842], [7.91, 5.144, 8.292], [0.955, 6.183, 12.561], [3.472, 9.816, 8.323], [0.162, 9.305, 9.785], [2.286, 2.188, 19.333], [2.104, 3.891, 15.492], [1.677, 9.089, 24.693], [6.141, 4.059, 18.973], [6.345, 7.334, 19.096], [8.037, 4.601, 12.513], [7.491, 3.774, 15.347], [6.919, 5.591, 24.696], [9.001, 7.222, 19.196], [0.777, 2.081, 13.309], [1.991, 7.339, 22.876], [9.734, 9.094, 24.643], [9.731, 5.598, 24.65], [2.373, 6.453, 16.41], [0.718, 2.094, 20.806], [5.772, 0.341, 24.264], [4.522, 3.848, 22.683], [8.364, 5.595, 23.174], [5.972, 5.611, 20.929], [4.841, 7.321, 20.556], [4.521, 0.342, 22.678], [7.247, 3.843, 22.88], [7.458, 5.636, 19.388], [7.246, 0.343, 22.88], [3.369, 5.55, 21.044], [4.477, 5.601, 24.641], [8.643, 5.475, 21.042], [1.082, 3.856, 19.066], [5.776, 3.843, 24.268], [4.844, 0.245, 20.562], [7.246, 7.343, 22.882], [4.88, 3.902, 20.665], [1.995, 0.341, 22.876], [9.774, 0.343, 22.69], [9.733, 2.093, 24.645], [6.92, 9.093, 24.696], [1.992, 3.845, 22.87], [3.109, 9.091, 23.16], [4.478, 9.094, 24.633], [10.014, 0.47, 20.569], [2.034, 9.331, 19.015], [0.529, 0.341, 24.271], [9.773, 3.845, 22.691], [5.771, 7.342, 24.268], [3.386, 8.921, 20.799], [0.53, 3.842, 24.271], [3.885, 6.628, 18.822], [0.527, 7.34, 24.274], [0.68, 5.584, 20.865], [1.676, 5.588, 24.694], [1.308, 7.357, 19.213], [1.676, 2.095, 24.687], [3.4, 2.253, 21.034], [8.682, 9.151, 20.978], [7.33, 2.024, 19.141], [3.112, 5.593, 23.162], [8.362, 9.093, 23.172], [4.479, 2.094, 24.632], [10.06, 3.839, 20.557], [6.92, 2.092, 24.692], [0.695, 9.317, 20.653], [4.877, 5.274, 16.754], [8.364, 2.092, 23.17], [10.295, 7.452, 20.675], [3.111, 2.094, 23.158], [8.626, 2.107, 20.962], [0.074, 5.459, 17.086], [9.774, 7.34, 22.69], [8.827, 0.44, 18.866], [2.148, 5.557, 19.418], [7.43, 9.071, 19.298], [4.521, 7.341, 22.68], [7.992, 5.682, 17.286], [3.337, 2.27, 17.219], [3.279, 8.74, 17.578], [3.659, 3.872, 18.991], [10.231, 0.533, 17.056], [2.127, 0.581, 10.176], [8.742, 3.851, 18.94], [5.916, 2.109, 20.627], [9.405, 7.539, 17.151], [9.93, 4.345, 15.042], [1.084, 5.354, 15.291], [3.993, 7.145, 16.898], [6.171, 3.484, 14.158], [6.552, 10.069, 14.476], [0.211, 9.126, 17.531], [9.056, 4.196, 16.699], [4.833, 2.941, 15.317], [4.889, 3.486, 17.363], [2.874, 1.851, 15.221], [4.912, 8.181, 15.538], [9.498, 2.342, 17.045], [5.936, 9.039, 20.86], [6.292, 0.221, 19.073], [6.693, 2.48, 12.586], [3.996, 0.205, 14.891], [1.717, 6.705, 13.882], [3.377, 0.421, 19.231]]}, "run_times": ["melt and quench of 2 cells with the learned potential PET-MAD, 64 runs (171 atoms): 2,105 to 7,622 s each on 4 vCPUs (AMD EPYC, Intel Xeon).", "r²SCAN relaxation, 127 runs (171 atoms): 131 to 678 s each on 16 vCPUs (AMD EPYC, Intel Xeon).", "HSE06 single point, 4 runs (171 atoms): 549 to 724 s each on 16 vCPUs (AMD EPYC)."]}